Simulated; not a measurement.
{"material": "amorphous Zr₀.₆Nd₀.₄O₁.₈ on GaN", "family": "amorphous insulators on GaN and silicon carbide", "design": {"channel": "GaN", "host": "Zr", "guest": "Nd", "share": 0.4, "nitrogen": 0}, "what": "one cell of amorphous Zr₀.₆Nd₀.₄O₁.₈", "formula": "Nd14Zr21O63", "method": "Quenched from the melt with the learned potential PET-MAD, which also gave the vibrations, and relaxed with its cell in r²SCAN (our DFT code). The gap with vibrations is from one snapshot, so its difference from the gap at rest is noisy. A gap is at Γ. It passes over one filled level for every 20 anions, and up to as many empty ones that are spread over fewer than ten atoms. The optical permittivity is from r²SCAN in VASP.", "check_against_measurements": {"summary": "Barriers for holes were compared with 18 photoemission values from three groups, mostly of simple oxides on GaN. A change of insulator within one group's values was 0.63 eV off, against 1.03 eV for predicting no change, but among the metal oxides alone it was hardly better than predicting no change. Barriers for electrons failed the same check (1.6 eV off, no better than no change), and oxynitrides, the interface's own dipole and the other properties are unchecked.", "properties": {"barrier for holes": {"bar": "missed, with an error in a change of 0.63 eV, where 0.5 was allowed and predicting no change gives 1.03", "least_change_taken_as_resolved": "0.65 eV"}}, "failed": {"barrier for electrons": "an error in a change of 1.63 eV, against a bar of 0.50 and 1.60 for predicting no change"}}, "known_limit": "Against 12 measured cases on GaN and SiC, ten of this method's conduction edges were within about 0.8 eV, as often high as low. MgO's was about 3 eV too low, and that of an oxide of Al and Ti 1.5 eV too high. So a change in the barrier for electrons between insulators was no better than predicting none. Where our DFT code holds a lanthanide's 4f shell in the core, it uses pslibrary's PAW files with an added f projector. That projector was set by agreement with VASP, so a repeat in VASP isn't wholly independent.", "caveats": ["The learned potential treated Nd as La. DFT has Nd with its 4f shell in the core, so the edges leave out any 4f levels.", "By our own rule, a cell is partly crystallised if its cations' strongest Bragg peak is over half a perfect crystal's. Glassy ones have 0.15 to 0.4 of it, and some lie between.", "The hybrid's gaps of these glasses can miss those of real films by about 2 eV either way. Silica's is 9.9 eV against a measured 8.9 (Afanas'ev and Stesmans, 2000), and MgO's barriers on GaN are 2.3 eV for holes and 0.1 for electrons, against a measured 1.2 and 2.8 (Supardan and colleagues, 2019)."], "quench_ps": 13.8, "partly_crystallised": false, "density_g_cm3": 5.774, "optical_permittivity_zz": 4.143, "gap_ev": {"r2scan": 4.32, "hse06": 5.334, "dielectric_dependent_pbe0": 6.011, "dielectric_dependent_pbe0_with_vibrations": 5.706}, "cations": {"Nd": {"anions_around": 7.714, "median_bond_angstrom": 2.48}, "Zr": {"anions_around": 6.0, "median_bond_angstrom": 2.116}}, "largest_force_left_ev_angstrom": 0.051, "structure_from_learned_potential": {"lattice_angstrom": [[11.376, 0.0, 0.0], [0.0, 11.376, 0.0], [0.0, 0.0, 11.376]], "sites_fractional": [["O", 0.9367, 0.5855, 0.3328], ["Nd", 0.3391, 0.7478, 0.4162], ["Nd", 0.985, 0.8175, 0.3433], ["O", 0.6867, 0.7266, 0.7059], ["Zr", 0.6452, 0.826, 0.3838], ["Zr", 0.0838, 0.5407, 0.4482], ["O", 0.4255, 0.6655, 0.6256], ["O", 0.4521, 0.5954, 0.0359], ["Zr", 0.1111, 0.1955, 0.863], ["O", 0.1394, 0.7107, 0.437], ["O", 0.0158, 0.7447, 0.1641], ["O", 0.201, 0.4571, 0.5649], ["O", 0.3505, 0.999, 0.6605], ["O", 0.3152, 0.824, 0.9777], ["Zr", 0.975, 0.1282, 0.0983], ["Zr", 0.6004, 0.521, 0.9673], ["O", 0.3672, 0.1949, 0.238], ["O", 0.6553, 0.1486, 0.1094], ["O", 0.1031, 0.3586, 0.9355], ["Nd", 0.8311, 0.642, 0.1436], ["O", 0.8031, 0.2003, 0.6658], ["Zr", 0.579, 0.594, 0.6329], ["O", 0.9251, 0.6389, 0.5473], ["O", 0.4965, 0.8333, 0.8396], ["O", 0.6413, 0.0645, 0.5349], ["O", 0.7838, 0.8643, 0.499], ["O", 0.5506, 0.5347, 0.8014], ["O", 0.0591, 0.2808, 0.7038], ["O", 0.9137, 0.3014, 0.1246], ["Zr", 0.5436, 0.5376, 0.3506], ["O", 0.8759, 0.9835, 0.0415], ["Zr", 0.8107, 0.5155, 0.4422], ["O", 0.1185, 0.0715, 0.9971], ["Zr", 0.4516, 0.0253, 0.5268], ["O", 0.2837, 0.2053, 0.8251], ["O", 0.7538, 0.9719, 0.7728], ["O", 0.9018, 0.7437, 0.8163], ["Zr", 0.8101, 0.03, 0.5886], ["Nd", 0.3577, 0.6571, 0.8349], ["O", 0.1827, 0.1785, 0.4288], ["O", 0.7491, 0.4635, 0.0507], ["Zr", 0.6614, 0.8287, 0.8628], ["Nd", 0.965, 0.9448, 0.8568], ["O", 0.3064, 0.9758, 0.4217], ["Zr", 0.9208, 0.3891, 0.9672], ["Zr", 0.4301, 0.2986, 0.8603], ["O", 0.7938, 0.3558, 0.8445], ["Nd", 0.7075, 0.3264, 0.2033], ["O", 0.3243, 0.4397, 0.8133], ["O", 0.1281, 0.0362, 0.7669], ["Zr", 0.4781, 0.1046, 0.1373], ["Zr", 0.1735, 0.8098, 0.099], ["O", 0.6371, 0.9329, 0.0138], ["O", 0.0999, 0.1672, 0.2178], ["O", 0.7769, 0.3364, 0.3991], ["O", 0.9561, 0.5559, 0.0102], ["Zr", 0.1631, 0.4375, 0.7359], ["Nd", 0.6262, 0.278, 0.5523], ["O", 0.1673, 0.6165, 0.7635], ["Zr", 0.0449, 0.6485, 0.8891], ["O", 0.5227, 0.3797, 0.2815], ["O", 0.1868, 0.6265, 0.0109], ["Zr", 0.2376, 0.0698, 0.2767], ["O", 0.5245, 0.4608, 0.5136], ["Nd", 0.2754, 0.5258, 0.1507], ["O", 0.5248, 0.3607, 0.9956], ["Zr", 0.8521, 0.7574, 0.6428], ["Nd", 0.7087, 0.1646, 0.8713], ["O", 0.133, 0.9252, 0.2436], ["Nd", 0.1403, 0.0373, 0.573], ["Nd", 0.4807, 0.7979, 0.1034], ["Nd", 0.3293, 0.9941, 0.865], ["O", 0.4536, 0.1337, 0.9644], ["O", 0.7804, 0.8305, 0.2508], ["O", 0.3634, 0.55, 0.3453], ["O", 0.9608, 0.4154, 0.5137], ["Nd", 0.9863, 0.2506, 0.3684], ["O", 0.9461, 0.089, 0.4921], ["O", 0.8586, 0.0992, 0.2414], ["Zr", 0.8861, 0.3667, 0.685], ["O", 0.0879, 0.8156, 0.9355], ["O", 0.6687, 0.6464, 0.4713], ["O", 0.9297, 0.185, 0.9205], ["O", 0.5824, 0.9651, 0.2562], ["Nd", 0.3264, 0.3429, 0.4157], ["O", 0.6722, 0.6941, 0.9871], ["O", 0.7471, 0.46, 0.6137], ["O", 0.9523, 0.91, 0.6432], ["O", 0.5349, 0.7154, 0.2907], ["O", 0.3551, 0.9795, 0.1504], ["O", 0.4417, 0.2007, 0.504], ["O", 0.7143, 0.5293, 0.2812], ["Zr", 0.7406, 0.989, 0.1604], ["O", 0.5089, 0.8605, 0.4841], ["O", 0.1463, 0.4359, 0.323], ["O", 0.557, 0.2463, 0.7554], ["O", 0.983, 0.4854, 0.7832], ["O", 0.2929, 0.7243, 0.202]]}, "structure_after_r2scan": {"lattice_angstrom": [[11.153, 0.206, 0.097], [0.206, 11.413, 0.19], [0.097, 0.19, 11.176]], "sites_fractional": [["O", 0.9341, 0.5696, 0.3294], ["Nd", 0.3315, 0.7589, 0.4195], ["Nd", 0.9755, 0.8417, 0.3384], ["O", 0.6877, 0.7318, 0.6987], ["Zr", 0.6415, 0.8204, 0.3862], ["Zr", 0.0777, 0.5426, 0.469], ["O", 0.415, 0.6723, 0.6181], ["O", 0.4643, 0.6015, 0.0305], ["Zr", 0.1182, 0.1815, 0.8701], ["O", 0.1285, 0.7095, 0.4246], ["O", 0.0351, 0.7458, 0.1709], ["O", 0.2012, 0.4457, 0.5688], ["O", 0.3634, 0.015, 0.6519], ["O", 0.3072, 0.8283, 0.9616], ["Zr", 0.9826, 0.1034, 0.1154], ["Zr", 0.6106, 0.5239, 0.9662], ["O", 0.3907, 0.1792, 0.2457], ["O", 0.671, 0.1425, 0.1154], ["O", 0.1077, 0.3469, 0.9314], ["Nd", 0.8366, 0.6334, 0.1491], ["O", 0.8029, 0.1985, 0.6701], ["Zr", 0.5743, 0.6016, 0.6308], ["O", 0.9213, 0.6318, 0.5481], ["O", 0.5025, 0.8231, 0.8417], ["O", 0.6425, 0.075, 0.5246], ["O", 0.7901, 0.8699, 0.4894], ["O", 0.5512, 0.5411, 0.8011], ["O", 0.0658, 0.2674, 0.7089], ["O", 0.9037, 0.2799, 0.1463], ["Zr", 0.526, 0.5432, 0.3451], ["O", 0.8655, 0.9781, 0.023], ["Zr", 0.8015, 0.5089, 0.4393], ["O", 0.1192, 0.0319, 0.0008], ["Zr", 0.4539, 0.0391, 0.5082], ["O", 0.2946, 0.1998, 0.85], ["O", 0.7575, 0.9728, 0.773], ["O", 0.8972, 0.7458, 0.8155], ["Zr", 0.8138, 0.0387, 0.5813], ["Nd", 0.3526, 0.6499, 0.8417], ["O", 0.1843, 0.1925, 0.4154], ["O", 0.7631, 0.463, 0.0563], ["Zr", 0.6717, 0.8249, 0.863], ["Nd", 0.9718, 0.9391, 0.8475], ["O", 0.288, 0.9765, 0.4215], ["Zr", 0.9249, 0.3746, 0.9823], ["Zr", 0.4408, 0.3001, 0.8728], ["O", 0.7964, 0.3443, 0.8586], ["Nd", 0.6914, 0.3292, 0.1999], ["O", 0.3316, 0.4362, 0.8131], ["O", 0.1438, 0.0304, 0.7703], ["Zr", 0.492, 0.086, 0.1326], ["Zr", 0.1708, 0.859, 0.085], ["O", 0.6201, 0.9287, 0.0195], ["O", 0.1147, 0.191, 0.1932], ["O", 0.7721, 0.3342, 0.3945], ["O", 0.9819, 0.5376, 0.0366], ["Zr", 0.1667, 0.4292, 0.7467], ["Nd", 0.6218, 0.2837, 0.5577], ["O", 0.1608, 0.6099, 0.7521], ["Zr", 0.0478, 0.6359, 0.894], ["O", 0.5081, 0.3856, 0.2839], ["O", 0.2029, 0.6043, 0.986], ["Zr", 0.2393, 0.0832, 0.2701], ["O", 0.523, 0.4698, 0.5125], ["Nd", 0.1771, 0.5864, 0.1864], ["O", 0.5485, 0.3577, 0.0016], ["Zr", 0.8567, 0.7611, 0.6389], ["Nd", 0.7103, 0.1574, 0.8814], ["O", 0.1052, 0.9634, 0.231], ["Nd", 0.14, 0.0603, 0.5715], ["Nd", 0.4695, 0.7893, 0.0961], ["Nd", 0.3584, 0.9951, 0.8532], ["O", 0.4883, 0.1279, 0.9543], ["O", 0.7809, 0.8118, 0.2477], ["O", 0.3415, 0.5617, 0.3446], ["O", 0.9558, 0.4081, 0.5184], ["Nd", 0.9915, 0.2738, 0.355], ["O", 0.9507, 0.1059, 0.4863], ["O", 0.8752, 0.0415, 0.2508], ["Zr", 0.8846, 0.3608, 0.6924], ["O", 0.0759, 0.8008, 0.9431], ["O", 0.667, 0.6501, 0.4668], ["O", 0.9407, 0.1785, 0.9394], ["O", 0.58, 0.9629, 0.2591], ["Nd", 0.3238, 0.3507, 0.4011], ["O", 0.6899, 0.692, 0.991], ["O", 0.7412, 0.4563, 0.6178], ["O", 0.9613, 0.914, 0.6327], ["O", 0.5174, 0.724, 0.2938], ["O", 0.3444, 0.9863, 0.13], ["O", 0.4381, 0.2148, 0.5061], ["O", 0.7018, 0.5307, 0.2758], ["Zr", 0.7433, 0.9707, 0.1547], ["O", 0.5056, 0.8662, 0.4871], ["O", 0.1312, 0.435, 0.3326], ["O", 0.564, 0.2537, 0.7572], ["O", 0.9771, 0.4781, 0.7931], ["O", 0.2803, 0.7622, 0.2014]]}, "run_times": ["r²SCAN and HSE06 on the channel's crystal in our DFT code (4 atoms): 11 s on 16 vCPUs (Intel Xeon).", "melt, quench and vibrations of the glass with PET-MAD, 6 runs (98 atoms): 2,039 to 2,282 s each on 4 vCPUs (AMD EPYC).", "r²SCAN relaxation of the glass in our DFT code, 6 runs (98 atoms): 210 to 508 s each on 16 vCPUs (AMD EPYC, Intel Xeon).", "levels of the glass in our DFT code, once with HSE06 and twice with dielectric-dependent PBE0, 6 runs (98 atoms): 217 to 545 s each on 16 vCPUs (AMD EPYC, Intel Xeon).", "melt and quench of the insulator on the channel with PET-MAD, 10 runs (275 atoms): 1,244 to 3,643 s each on 16 vCPUs (AMD EPYC).", "r²SCAN relaxation of the stack in our DFT code, 10 runs (365 atoms): 394 to 946 s each on 16 vCPUs (AMD EPYC, Intel Xeon)."]}